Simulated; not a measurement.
{"formula": "LiNpBr5", "space_group": "C2/c", "property": "Mössbauer parameters", "of": {"nucleus": "237Np"}, "method": {"name": "r²SCAN", "program": "dft", "known_error": "In our tests its isomer shifts missed 6 measured ones by 6 mm/s on average, of a range of 92."}, "notes": ["The parameters are for atoms at rest. They are calculated with harder PAW data than usual. Velocities are for the γ ray of 59.54 keV. They are calculated without the U, on the structure and in the magnetic order that r²SCAN+U gave. The coupling is eQVzz, for the ground level's tabulated quadrupole moment Q of +3886 mb (Stone, IAEA, INDC(NDS)-0833, 2021).", "The isomer shift is against NpAl₂, from the density at the nucleus by a straight line that is fitted to the measured shifts of 6 sites. So few sites, of which only one is in a metal, make the known error itself unsure. The one of Np(VI) was missed by 16 mm/s when it was left out of the fit. We haven't compared this nucleus's calculated couplings with measured ones.", "Spin–orbit coupling is left out, which can move the gradients at and beside Np. In our tests it moved some heavy elements' by next to nothing, and Bi's in Bi₂Se₃ by over half.", "The gradients are those of the magnetic state, whose order, uneven filling of the orbitals or slight distortion can give a site a gradient or an asymmetry that the structure's symmetry forbids.", "The remaining notes are on the crystal's structure and ground state.", "The ground state's moments on neptunium are the spins alone, without the orbital moments that spin–orbit coupling brings. The real moments on neptunium, and their order, may be quite different, or they may vanish.", "With spin–orbit coupling a gap in r²SCAN+U is usually too narrow, so it needn't be nearer the real one than the gap without.", "r²SCAN+U can choose the wrong magnetic order, or give one to a crystal that really has none."], "caution": "The crystal's structure or ground state is in some doubt; see the notes after the results.", "structure": {"cell": {"a": 10.738, "b": 10.093, "c": 10.635, "beta": 118.23}, "sites": [["Li", "4e", 0, 0.1314, 0.25], ["Np", "4c", 0.25, 0.25, 0], ["Br", "4e", 0, 0.67, 0.25], ["Br", "8f", 0.1173, 0.3015, 0.1598], ["Br", "8f", 0.1711, 0.011, 0.473]], "relaxed_in": "r²SCAN+U (U = 1 eV on Np)", "starting_structure": "a calculated one from the Alexandria database"}, "values": {"sites": {"Np": {"isomer_shift_mm_per_s": 0, "quadrupole_coupling_mm_per_s": null}}}, "ground_state": {"method": "r²SCAN+U", "program": "dft", "energy_above_hull_meV_per_atom": 40, "magnetic_order": "antiferromagnetic", "kind_of_order_is_decided_in_this_method": false}, "notes_on_the_results": {"notes": ["At Np the calculation gives a quadrupole coupling eQVzz of +41.96 mm/s, from Vzz = +21.4 towards a neighbouring Br and η = 0.15, with Vzz in 10²¹ V/m².", "No quadrupole coupling is given as a value, since the f shell may be partly filled, and this calculation can't be relied on for which of its orbitals are filled.", "No hyperfine field is given, since at Np it usually comes mostly from the 5f electrons' orbital moment, which needs spin–orbit coupling.", "The remaining notes are on the crystal's structure and ground state.", "The magnetic order is undecided, since the lowest states are too close to rank with confidence.", "The gap depends on the order: in r²SCAN+U and on the same k-points, another state, with a net moment of 3.0 μB per formula unit, has a gap that is 0.23 eV narrower.", "The electrons with a U may settle in several states, and this is the lowest that a search found in this cell."]}, "run_times": {"this_property": ["r²SCAN single point, 2 runs (14 atoms, spin-polarised): 46 s (3×3×3 k-mesh) and 2.3 min (98 k-points) on 16 vCPUs (Intel Xeon).", "r²SCAN single point with electric field gradients (14 atoms, 98 k-points, spin-polarised, 800 eV cutoff): 7.7 min on 16 vCPUs (Intel Xeon).", "Together these used 2.9 vCPU-hours."]}}